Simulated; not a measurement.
{"formula": "BeSiP2", "space_group": "I-42d", "property": "point defect", "of": {"defect": "P on Si's site"}, "method": {"name": "r²SCAN supercell at one k-point, searched from several starting structures in PBEsol, corrected for its size, and set against HSE06's band edges", "program": "VASP 6.6.1, with our DFT code for the band edges and the permittivity, and pydefect 0.10.1 for the correction"}, "notes": ["Charges from +1 to −1 were calculated, in a supercell of 48 atoms whose images lie 9.6 Å apart. There, at one mean-value k-point, away from Γ, VASP relaxed nine defect structures with PBEsol, and then, with r²SCAN, the best at each charge that the defect held. A relaxation stops, often at its first step in the second functional, once it is predicted to gain under 4 meV more in the first or 8 meV in the second, and that gain is counted. One that runs out of steps may have up to 50 meV left. The size correction (after Kumagai and Oba) uses a static permittivity of 9.7 to 10.1 by axis.", "The remaining notes are on the crystal's structure and ground state.", "The gap in r²SCAN is typically 20 to 30% too narrow, by our tests."], "caution": "Some of these results are doubtful; see the notes after them.", "values": {"host_band_gap_eV": 1.87, "stable_charges": [1, 0], "transition_levels": [{"charges": "+1/0", "above_valence_band_eV": 1.81, "below_conduction_band_eV": 0.06, "kind": "probably a shallow donor"}], "formation_energy_with_fermi_level_at_valence_band_top_eV": {"+1": -0.48, "0": 1.32}, "formation_energy_with_fermi_level_in_mid_gap_eV": 0.45, "growth_for_these_energies": {"favours_the_defect": "most", "chemical_potentials_from_elements_at_0_K_eV": {"P": 0.0, "Si": -0.61}, "in_equilibrium_with": ["elemental P", "solid BeP₂ from the Materials Project"]}, "opposite_growth": {"chemical_potentials_from_elements_at_0_K_eV": {"P": -0.91, "Si": 0.0}, "in_equilibrium_with": ["elemental Be", "elemental Si"], "adds_to_formation_energy_eV": 1.52}, "unpaired_electrons": {"+1": 0, "0": 1}}, "structure": {"cell": {"a": 5.117, "c": 10.201}, "sites": [["Be", "4a", 0, 0, 0], ["Si", "4b", 0, 0, 0.5], ["P", "8d", 0.2367, 0.25, 0.125]], "relaxed_in": "r²SCAN", "starting_structure": "a calculated one from the Alexandria database"}, "ground_state": {"method": "r²SCAN", "program": "our DFT code", "energy_above_hull_meV_per_atom": 0, "magnetic_order": "none"}, "notes_on_the_results": {"notes": ["Aligned by the mean electrostatic potential, HSE06's valence-band top lies 0.33 eV below r²SCAN's, and its conduction-band bottom 0.07 eV above r²SCAN's, whose gap is 1.47 eV with the supercell's settings. Unless it is said below, a deep level stays put while those edges move, so its depth changes by that edge's shift.", "At a charge of 0 the electron has a wide orbital made of the band's own states, so that electron's energy is counted from the conduction-band bottom, and moves with it from r²SCAN to HSE06.", "At a charge of +1, it has 4 P at 2.22 Å, where Si had 4 P at 2.25 Å. At a charge of 0, with one unpaired electron and 67% of the atoms' spin on four P, it has 4 P at 2.24 to 2.28 Å, where Si had 4 P at 2.25 Å.", "With the Fermi level at the valence-band top, the formation energy is 3.52 eV at a charge of −1. By these runs that charge is never stable, and in a larger cell the defect may not keep it.", "With the Fermi level less than 0.48 eV above the valence-band top its energy is below zero, so it would form until it had pushed the Fermi level back.", "The level (+1/0) is probably shallow, since nearly all of its depth is the correction for the cell's size. Only the nearest neighbours are listed, so longer bonds may be left out."], "on_the_method": {"known_error": "This sort of defect wasn't checked systematically, but donors' levels deeper than 0.1 eV were 0.4 eV from measured ones on average, and anion vacancies' 0.6 eV; formation energies were 0.5 eV off for Schottky and Frenkel pairs, nearly all in halides, and a like calculation of neutral oxygen vacancies was 0.8 eV off."}}, "run_times": {"this_property": ["Our DFT code, r²SCAN single point (8 atoms, 75 k-points): 4 s on 4 vCPUs (Intel Xeon 6975P-C).", "Our DFT code, HSE06 single point with band energies (8 atoms, 147 k-points, bands at 2 k-points): 4.2 min on 16 vCPUs (Intel Xeon).", "Our DFT code, r²SCAN single point with band energies (8 atoms, 147 k-points, bands at 4 k-points): 6 s on 4 vCPUs (Intel Xeon).", "Our DFT code, r²SCAN DFPT Γ-point phonons, permittivity and Born charges with their ground state (8 atoms, 200 k-points, 600-point k-mesh for the density and further k-points of its own for the field's response): 17 s on 16 vCPUs (AMD EPYC).", "pydefect, finite-size charge corrections, 9 runs: 3 s each on 4 vCPUs (AMD EPYC), summing to 27 s.", "Its runs, timed or not, include those on the perfect crystal, and any on an element, but not those behind its hull of competing phases."]}}